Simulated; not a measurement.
{"formula": "CaAu11Sn", "space_group": "C2/m", "property": "optical response and colour of a metal", "method": {"name": "r²SCAN", "program": "dft", "known_error": "In our tests on 21 metals, its reflectance near 633 nm missed the measured one by 4 percentage points in the median, but by 19 to 28 in copper, TiN and AuAl₂, and in an earlier test by 38 in VN."}, "notes": ["The spectrum is that of independent particles, without local fields or spin–orbit coupling. The free electrons' damping isn't calculated, but taken as 0.1 eV. The transitions between bands are smeared by 0.1 eV, and their lifetimes, which would smooth peaks and dips, are left out.", "A reflectance is a flat surface's at normal incidence, and the colour is that of its mirror reflection in daylight. They and ε are means over polarisations. The film is free-standing and has that mean ε, and the sunlight is AM1.5G. The sphere is far smaller than the wavelength, and a value for a range is a mean over photon energy.", "r²SCAN puts the filled d bands of Au too high, so any transitions from them begin too low, in a true metal by some tenths of an eV.", "The lowest plasmon is taken as the first energy at which ε₁ rises through zero with an ε₂ under 2, or under 5 if that zero is sharp."], "values": {"unscreened_plasma_energy_of_free_electrons_eV": 5.12, "least_unscreened_plasma_energy_over_polarisations_eV": 4.61, "polarisation_of_plasmon_and_onset": "in the direction in which the crystal conducts best", "lowest_plasmon_eV": null, "interband_onset_eV": null, "reflectance_percent": {"450 nm": 52, "550 nm": 68, "633 nm": 74, "650 nm": 75}, "permittivity_at_633_nm": {"ε1": -14, "ε2": 12}, "interband_ε2": {"0.5 eV": 108, "0.75 eV": 70, "1 eV": 47, "1.25 eV": 34, "1.5 eV": 23, "2 eV": 11, "3 eV": 8.1, "5 eV": 5.0}, "plasmonic_quality_−ε1/ε2_at_633_nm": 1.2, "colour_CIELAB": {"L*": 86, "a*": 0, "b*": 14, "C*": 14}, "sunlight_absorbed_by_an_opaque_piece_percent": 28, "daylight_through_a_10_nm_film_percent": 36, "width_of_hyperbolic_range_eV": 0.0, "absorption_of_a_small_sphere_in_water_um2_per_um3": {"400 to 700 nm": 25, "700 to 1350 nm": 3.1}, "mean_interband_ε2_from_800_to_2500_nm": 52}, "structure": {"cell": {"a": 5.599, "b": 12.907, "c": 7.503, "beta": 110.54}, "sites": [["Ca", "2a", 0, 0, 0], ["Au", "2c", 0, 0, 0.5], ["Au", "4e", 0.25, 0.25, 0], ["Au", "8j", 0.0984, 0.3927, 0.2124], ["Au", "8j", 0.157, 0.1763, 0.3394], ["Sn", "2d", 0, 0.5, 0.5]], "relaxed_in": "r²SCAN", "starting_structure": "a calculated one from the Alexandria database"}, "ground_state": {"method": "r²SCAN", "program": "dft", "energy_above_hull_meV_per_atom": 53, "magnetic_order": "none"}, "notes_on_the_results": {"notes": ["The free electrons' plasma energy is 5.12 eV (5.5 at 28° from c, 5.2 along b and 4.6 at 48° from a). The plasmon is given for light polarised in the direction in which the crystal conducts best. That polarisation's ε₁ first rises through zero at 6.27 eV, but with an ε₂ of 3.3 that is too damped to count as a plasmon. With such a loss a zero counts only if its width is under a fifth of its energy, and this one's width is 4.98 eV. That polarisation has no plasmon up to 22 eV.", "For light polarised in the direction in which the crystal conducts best, the ε₂ of the transitions between bands is already over 1 at 0.3 eV, the lowest energy that is looked at, so no onset is given.", "At 633 nm, depending on the polarisation, the reflectance runs from 72 to 77%, a contrast of 5 points.", "The absorption of a small sphere of it in water has no strong, clear peak between 0.5 and 5 eV, but rises to 89 μm² per μm³ by 5 eV. The sphere's plasmon needs ε₁ near −3.5 and a small ε₂.", "From 5.99 eV to 6.27 eV, ε₁ is negative for one polarisation and positive for another. But to count as hyperbolic it has to be larger in size than ε₂ in both, and no such range is 0.05 eV wide. Within that stretch it comes nearest at 6.17 eV, where ε is −0.15 + 3.3i at 13° from a and 0.16 + 3.8i along b."]}, "run_times": {"this_property": ["r²SCAN single point with independent-particle optics (13 atoms, 240 k-points, 197 bands, k·p interpolation between the k-points): 77 s on 16 vCPUs (AMD EPYC)."]}}